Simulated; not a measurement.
{"series": "Quadrupole couplings: oxygen vacancies in amorphous Ga₂O₃", "what_changes": "the site", "about": "These values are gathered from the members' own records, and the series may have further members that aren't given here. A pair of members is compared in the methods that have both. The methods disagree on it if two put it in opposite orders, each by more than any stated margin, and it's otherwise too close to tell if one is within that margin. Signs are counted likewise. A percentage is null where the mean size is within the margin. Agreement between methods doesn't show that they're right.", "quantities": [{"quantity": "the size of ⁷¹Ga's C_Q at a metal with a share of the trapped electrons at charge 0, in MHz", "methods_and_checks": ["Plane-wave PAW DFT in VASP 6.6.1, with the potentials In_d, Ga_d_GW, Zn, O and H, at 450 eV, in a periodic amorphous cell of about 72 metal atoms, made self-consistent at the one k-point (¼, ¼, ¼). Each run begins with a rough one in PBEsol, which in a charged cell gives a BRMIX warning, as it starts from neutral atoms. Every run is a single point at a structure that r²SCAN relaxed in our DFT code, in a cell that a learned potential had quenched. A defect's structure is a minimum from a search about one site. It needn't be the lowest there, nor its charge the stable one. The cell has one defect for about 100 O, and a uniform background cancels any charge. Its O are matched to the perfect film's by the least movement, which also names any vacant site, and a distance from the defect is from the nearest of that site and its H. r²SCAN and LAK are meta-GGAs, and HSE06 is a screened hybrid. A quadrupole coupling, as NMR sees it, is C_Q = eQV_zz/h, where V_zz is the largest principal value in size of the electric field gradient at the nucleus, with the atoms at rest and no spin. η is that tensor's asymmetry, from 0 to 1, and near 1 the sign of C_Q means little. Q is 2.85783 for ²H, −25.58 for ¹⁷O, 772 for ¹¹⁵In, 107 for ⁷¹Ga and 122 for ⁶⁷Zn, in mb (Pyykkö, Mol. The cores are frozen, so their polarisation is left out. The atoms described are any H, any hydroxyl's O, the nearest metal to any H on metal and, where electrons are trapped, the nearby metal or pair of metals whose spheres gain most s electrons in r²SCAN. Beside an H, those must also match the metals that hold the electrons in our DFT code. If that leaves no O or no metal, the most changed one is added, which is that within 4 Å whose 1s level the defect moves most, up or down. In, Ga and Zn count as bonded to O within 2.65, 2.35 and 2.5 Å, and to H within 2.45, 2.2 and 2.25, and H to O within 1.3. Against PySCF's r²SCAN with all electrons in 11 small molecules, the gradients at In, Ga and Zn were on average 10 to 12% too small with the usual potentials, and 2 to 4% with semicore ones, which free the next s and p shells. With either they were about 4% too small at O, and 3% too large at H. In four cells of amorphous InGaZnO₄, semicore potentials raised In's by 10%, Ga's by 9% and Zn's by 4%. No value here is corrected for that. In five defects' cells with the usual potentials, a cutoff of 600 eV or four k-points moved an element's in r²SCAN by under 1% on average. No larger cell was tried, and no second code has repeated a film. Against seven measured couplings of Zn, Ga and O in crystalline oxides and hydroxides, r²SCAN's median miss was 20%, which misses our bar of 15%, LAK's 20% and HSE06's 18%. r²SCAN's were 20 to 26% too small at three Ga, 43% at the one Zn, and up to 17% too large at three O. With semicore potentials, which we tried afterwards, its median miss was 18%. We found none at In or H, or in a film."], "members": [{"member": "cell 1, site 107, Ga 44 (3 O)", "note": "Its form leaves a lasting rearrangement of the film.", "r²SCAN": 30.6, "LAK": 31.7, "HSE06": 32.1}, {"member": "cell 1, site 107, Ga 9 (3 O)", "note": "Its form leaves a lasting rearrangement of the film.", "r²SCAN": 27.7, "LAK": 28.3, "HSE06": 28.7}, {"member": "cell 1, site 108, Ga 55 (4 O)", "r²SCAN": 25.7, "LAK": 27.3, "HSE06": 26.7}, {"member": "cell 1, site 108, Ga 56 (3 O)", "r²SCAN": 16.2, "LAK": 17.7, "HSE06": 17.1}, {"member": "cell 1, site 178, Ga 31 (3 O)", "r²SCAN": 18.5, "LAK": 19.8, "HSE06": 19.3}, {"member": "cell 1, site 178, Ga 6 (4 O)", "r²SCAN": 21.1, "LAK": 22.5, "HSE06": 22.0}, {"member": "cell 1, site 80, Ga 18 (3 O)", "note": "Its form leaves a lasting rearrangement of the film.", "r²SCAN": 33.5, "LAK": 34.8, "HSE06": 35.1}, {"member": "cell 1, site 80, Ga 57 (3 O)", "note": "Its form leaves a lasting rearrangement of the film.", "r²SCAN": 20.9, "LAK": 21.8, "HSE06": 21.8}, {"member": "cell 2, site 103, Ga 44 (3 O)", "r²SCAN": 26.7, "LAK": 28.3, "HSE06": 27.6}, {"member": "cell 2, site 103, Ga 64 (5 O)", "r²SCAN": 11.4, "LAK": 13.0, "HSE06": 11.9}, {"r²SCAN": 26.7, "LAK": 28.4, "HSE06": 28.0}, {"member": "cell 2, site 148, Ga 19 (3 O)", "note": "Its form leaves a lasting rearrangement of the film.", "r²SCAN": 26.6, "LAK": 27.9, "HSE06": 27.5}, {"member": "cell 2, site 148, Ga 20 (4 O)", "note": "Its form leaves a lasting rearrangement of the film.", "r²SCAN": 15.6, "LAK": 16.3, "HSE06": 16.1}, {"member": "cell 2, site 154, Ga 16 (4 O)", "r²SCAN": 16.2, "HSE06": 17.0}, {"member": "cell 2, site 154, Ga 46 (3 O)", "r²SCAN": 25.0, "LAK": 25.4, "HSE06": 25.5}, {"r²SCAN": 24.1, "LAK": 25.8, "HSE06": 25.1}, {"r²SCAN": 14.9, "LAK": 16.2, "HSE06": 15.6}, {"member": "cell 3, site 144, Ga 41 (3 O)", "note": "Its form leaves a lasting rearrangement of the film.", "r²SCAN": 14.2, "LAK": 14.4, "HSE06": 14.7}, {"member": "cell 3, site 144, Ga 58 (3 O)", "note": "Its form leaves a lasting rearrangement of the film.", "r²SCAN": 27.0, "LAK": 27.7, "HSE06": 27.9}, {"member": "cell 3, site 148, Ga 33 (3 O)", "r²SCAN": 29.2, "LAK": 30.8, "HSE06": 30.4}, {"member": "cell 3, site 148, Ga 4 (3 O)", "r²SCAN": 16.5, "LAK": 17.2, "HSE06": 17.3}, {"member": "cell 3, site 165, Ga 54 (4 O)", "r²SCAN": 25.7, "LAK": 27.4, "HSE06": 26.8}, {"member": "cell 3, site 165, Ga 68 (4 O)", "r²SCAN": 23.6, "LAK": 24.9, "HSE06": 24.4}, {"r²SCAN": 23.8, "LAK": 25.2, "HSE06": 24.9}, {"r²SCAN": 20.1, "LAK": 21.4, "HSE06": 20.8}, {"member": "cell 4, site 168, Ga 33 (3 O)", "r²SCAN": 29.0, "LAK": 30.4}, {"member": "cell 4, site 168, Ga 37 (4 O)", "r²SCAN": 13.9, "LAK": 13.8, "HSE06": 14.4}, {"r²SCAN": 24.8, "LAK": 25.9, "HSE06": 26.0}, {"r²SCAN": 17.7, "LAK": 18.4, "HSE06": 18.6}, {"note": "Its form leaves a lasting rearrangement of the film. Its form lies over another that a wider search found at its site.", "LAK": 31.0, "HSE06": 30.9}, {"note": "Its form leaves a lasting rearrangement of the film. Its form lies over another that a wider search found at its site.", "r²SCAN": 19.5, "LAK": 20.8, "HSE06": 20.2}, {"member": "cell 4, site 93, Ga 31 (4 O)", "r²SCAN": 20.2, "LAK": 21.5, "HSE06": 21.2}, {"member": "cell 4, site 93, Ga 41 (3 O)", "r²SCAN": 32.9, "LAK": 34.0, "HSE06": 34.6}, {"r²SCAN": 11.0, "LAK": 12.3, "HSE06": 11.5}, {"r²SCAN": 22.9, "LAK": 24.2, "HSE06": 23.8}, {"r²SCAN": 35.5, "LAK": 36.4, "HSE06": 36.4}, {"member": "cell 5, site 136, Ga 36 (4 O)", "note": "Its form leaves a lasting rearrangement of the film.", "r²SCAN": 16.9, "LAK": 18.4}, {"member": "cell 5, site 136, Ga 60 (3 O)", "note": "Its form leaves a lasting rearrangement of the film.", "LAK": 18.9, "HSE06": 18.3}, {"member": "cell 5, site 165, Ga 20 (4 O)", "r²SCAN": 23.9, "LAK": 24.9, "HSE06": 24.7}, {"member": "cell 5, site 165, Ga 4 (4 O)", "r²SCAN": 26.3, "LAK": 28.0, "HSE06": 27.6}, {"member": "cell 6, site 102, Ga 19 (3 O)", "r²SCAN": 21.9, "LAK": 23.2, "HSE06": 23.2}, {"r²SCAN": 7.0, "LAK": 7.8, "HSE06": 7.5}, {"r²SCAN": 23.9, "LAK": 25.5, "HSE06": 25.0}, {"member": "cell 6, site 126, Ga 45 (4 O)", "r²SCAN": 27.2, "LAK": 28.5, "HSE06": 28.3}, {"member": "cell 6, site 126, Ga 49 (3 O)", "r²SCAN": 23.7, "LAK": 25.3, "HSE06": 24.9}, {"member": "cell 6, site 144, Ga 17 (4 O)", "r²SCAN": 29.0, "LAK": 30.5, "HSE06": 30.3}, {"member": "cell 6, site 144, Ga 43 (3 O)", "r²SCAN": 27.8, "LAK": 29.0, "HSE06": 29.2}, {"member": "cell 7, site 131, Ga 19 (3 O)", "r²SCAN": 33.5, "LAK": 34.4, "HSE06": 34.1}, {"member": "cell 7, site 131, Ga 39 (3 O)", "LAK": 16.5, "HSE06": 16.0}, {"member": "cell 7, site 166, Ga 64 (3 O)", "r²SCAN": 13.9, "LAK": 15.1, "HSE06": 14.4}, {"member": "cell 7, site 166, Ga 7 (3 O)", "r²SCAN": 19.1, "LAK": 20.4, "HSE06": 20.1}, {"member": "cell 7, site 75, Ga 26 (3 O)", "r²SCAN": 24.2, "LAK": 25.1, "HSE06": 24.9}, {"member": "cell 7, site 75, Ga 33 (3 O)", "r²SCAN": 27.0, "LAK": 27.7, "HSE06": 27.8}, {"member": "cell 8, site 121, Ga 30 (5 O)", "r²SCAN": 5.7, "LAK": 5.1, "HSE06": 5.7}, {"member": "cell 8, site 121, Ga 34 (3 O)", "r²SCAN": 16.9, "LAK": 18.1, "HSE06": 17.7}, {"member": "cell 8, site 129, Ga 38 (3 O)", "r²SCAN": 20.5, "LAK": 21.7, "HSE06": 21.6}, {"member": "cell 8, site 156, Ga 14 (3 O)", "r²SCAN": 19.2, "LAK": 19.9, "HSE06": 19.7}, {"member": "cell 8, site 156, Ga 56 (3 O)", "r²SCAN": 22.2, "LAK": 23.3, "HSE06": 22.9}, {"member": "cell 8, site 83, Ga 10 (3 O)", "r²SCAN": 18.1, "LAK": 18.8, "HSE06": 18.9}, {"member": "cell 8, site 83, Ga 55 (3 O)", "r²SCAN": 28.3, "LAK": 28.9, "HSE06": 29.1}]}, {"quantity": "the size of ⁷¹Ga's C_Q at the most changed metal within 4 Å at charge +2, in MHz", "methods_and_checks": ["Plane-wave PAW DFT in VASP 6.6.1, with the potentials In_d, Ga_d_GW, Zn, O and H, at 450 eV, in a periodic amorphous cell of about 72 metal atoms, made self-consistent at the one k-point (¼, ¼, ¼). Each run begins with a rough one in PBEsol, which in a charged cell gives a BRMIX warning, as it starts from neutral atoms. Every run is a single point at a structure that r²SCAN relaxed in our DFT code, in a cell that a learned potential had quenched. A defect's structure is a minimum from a search about one site. It needn't be the lowest there, nor its charge the stable one. The cell has one defect for about 100 O, and a uniform background cancels any charge. Its O are matched to the perfect film's by the least movement, which also names any vacant site, and a distance from the defect is from the nearest of that site and its H. r²SCAN and LAK are meta-GGAs, and HSE06 is a screened hybrid. A quadrupole coupling, as NMR sees it, is C_Q = eQV_zz/h, where V_zz is the largest principal value in size of the electric field gradient at the nucleus, with the atoms at rest and no spin. η is that tensor's asymmetry, from 0 to 1, and near 1 the sign of C_Q means little. Q is 2.85783 for ²H, −25.58 for ¹⁷O, 772 for ¹¹⁵In, 107 for ⁷¹Ga and 122 for ⁶⁷Zn, in mb (Pyykkö, Mol. The cores are frozen, so their polarisation is left out. The atoms described are any H, any hydroxyl's O, the nearest metal to any H on metal and, where electrons are trapped, the nearby metal or pair of metals whose spheres gain most s electrons in r²SCAN. Beside an H, those must also match the metals that hold the electrons in our DFT code. If that leaves no O or no metal, the most changed one is added, which is that within 4 Å whose 1s level the defect moves most, up or down. In, Ga and Zn count as bonded to O within 2.65, 2.35 and 2.5 Å, and to H within 2.45, 2.2 and 2.25, and H to O within 1.3. Against PySCF's r²SCAN with all electrons in 11 small molecules, the gradients at In, Ga and Zn were on average 10 to 12% too small with the usual potentials, and 2 to 4% with semicore ones, which free the next s and p shells. With either they were about 4% too small at O, and 3% too large at H. In four cells of amorphous InGaZnO₄, semicore potentials raised In's by 10%, Ga's by 9% and Zn's by 4%. No value here is corrected for that. In five defects' cells with the usual potentials, a cutoff of 600 eV or four k-points moved an element's in r²SCAN by under 1% on average. No larger cell was tried, and no second code has repeated a film. Against seven measured couplings of Zn, Ga and O in crystalline oxides and hydroxides, r²SCAN's median miss was 20%, which misses our bar of 15%, LAK's 20% and HSE06's 18%. r²SCAN's were 20 to 26% too small at three Ga, 43% at the one Zn, and up to 17% too large at three O. With semicore potentials, which we tried afterwards, its median miss was 18%. We found none at In or H, or in a film."], "members": [{"member": "cell 1, site 107, Ga 59 (4 O)", "r²SCAN": 20.9, "LAK": 20.8, "HSE06": 21.6}, {"member": "cell 1, site 108, Ga 33 (4 O)", "note": "Its form lies over another that a wider search found at its site.", "r²SCAN": 19.3, "LAK": 19.2, "HSE06": 20.1}, {"member": "cell 1, site 178, Ga 6 (4 O)", "r²SCAN": 18.7, "LAK": 18.7, "HSE06": 19.5}, {"member": "cell 1, site 80, Ga 45 (4 O)", "note": "Its form lies over another that a wider search found at its site.", "r²SCAN": 16.7, "LAK": 16.8}, {"member": "cell 1, site 80, from a later search, Ga 57 (5 O)", "note": "Its form leaves a lasting rearrangement of the film.", "r²SCAN": 19.0, "LAK": 19.2, "HSE06": 19.7}, {"member": "cell 2, site 103, Ga 18 (4 O)", "note": "Its form lies over another that a wider search found at its site.", "r²SCAN": 25.0, "LAK": 25.3, "HSE06": 26.2}, {"member": "cell 2, site 103, from a later search, Ga 54 (5 O)", "r²SCAN": 18.1, "LAK": 18.1, "HSE06": 18.5}, {"r²SCAN": 29.1, "LAK": 28.9, "HSE06": 29.9}, {"member": "cell 2, site 148, Ga 20 (4 O)", "HSE06": 53.3}, {"member": "cell 2, site 154, Ga 16 (5 O)", "r²SCAN": 27.0, "LAK": 27.1, "HSE06": 27.6}, {"note": "Its form leaves a lasting rearrangement of the film.", "r²SCAN": 9.5, "LAK": 9.6, "HSE06": 9.9}, {"member": "cell 3, site 144, Ga 25 (4 O)", "note": "Its form leaves a lasting rearrangement of the film. Its form lies over another that a wider search found at its site. Its form relaxes to another structure in HSE06.", "r²SCAN": 24.8, "LAK": 24.9, "HSE06": 26.1}, {"member": "cell 3, site 144, from a later search, Ga 60 (5 O)", "note": "Its form leaves a lasting rearrangement of the film.", "r²SCAN": 27.0, "LAK": 27.2, "HSE06": 27.6}, {"member": "cell 3, site 148, Ga 23 (6 O)", "note": "Its form leaves a lasting rearrangement of the film.", "r²SCAN": 25.5, "LAK": 25.9, "HSE06": 26.5}, {"member": "cell 3, site 165, Ga 68 (4 O)", "r²SCAN": 31.1, "LAK": 31.3, "HSE06": 32.0}, {"note": "Its form leaves a lasting rearrangement of the film. Its form lies over another that a wider search found at its site.", "r²SCAN": 24.4, "LAK": 24.7, "HSE06": 25.3}, {"note": "Its form leaves a lasting rearrangement of the film. Its form relaxes to another structure in HSE06."}, {"member": "cell 4, site 168, Ga 33 (4 O)", "note": "Its form leaves a lasting rearrangement of the film.", "r²SCAN": 48.7, "LAK": 48.6, "HSE06": 50.6}, {"note": "Its form leaves a lasting rearrangement of the film.", "r²SCAN": 53.5, "LAK": 53.4, "HSE06": 55.4}, {"member": "cell 4, site 93, Ga 1 (5 O)", "r²SCAN": 14.1, "LAK": 14.2, "HSE06": 14.7}, {"r²SCAN": 40.2, "LAK": 40.4, "HSE06": 41.2}, {"note": "Its form lies over another that a wider search found at its site.", "r²SCAN": 24.6, "LAK": 24.6, "HSE06": 25.5}, {"note": "Its form lies over another that a wider search found at its site."}, {"member": "cell 5, site 136, Ga 70 (4 O)", "r²SCAN": 26.6, "LAK": 26.8, "HSE06": 27.5}, {"member": "cell 5, site 165, Ga 4 (4 O)", "r²SCAN": 24.8, "LAK": 24.9, "HSE06": 25.5}, {"member": "cell 6, site 102, Ga 19 (5 O)", "r²SCAN": 16.4, "LAK": 16.5, "HSE06": 17.1}, {"note": "Its form lies over another that a wider search found at its site.", "r²SCAN": 21.9, "LAK": 22.1, "HSE06": 22.7}, {"note": "Its form leaves a lasting rearrangement of the film. Its form lies over another that a wider search found at its site."}, {"member": "cell 6, site 126, Ga 45 (4 O)", "r²SCAN": 17.1, "LAK": 17.1}, {"member": "cell 6, site 144, Ga 44 (5 O)", "note": "Its form leaves a lasting rearrangement of the film. Its form lies over another that a wider search found at its site.", "r²SCAN": 10.2, "LAK": 10.1, "HSE06": 10.5}, {"member": "cell 6, site 144, from a later search, Ga 44 (5 O)", "r²SCAN": 34.5, "LAK": 34.8, "HSE06": 35.5}, {"member": "cell 7, site 131, Ga 43 (5 O)", "note": "Its form leaves a lasting rearrangement of the film.", "r²SCAN": 32.3, "LAK": 32.5, "HSE06": 33.2}, {"member": "cell 7, site 166, Ga 34 (4 O)", "note": "Its form leaves a lasting rearrangement of the film.", "r²SCAN": 10.2, "LAK": 9.9, "HSE06": 10.3}, {"note": "Its form leaves a lasting rearrangement of the film."}, {"member": "cell 7, site 75, Ga 26 (4 O)", "note": "Its form leaves a lasting rearrangement of the film.", "r²SCAN": 26.6, "LAK": 26.7, "HSE06": 27.3}, {"member": "cell 8, site 121, Ga 47 (5 O)", "r²SCAN": 15.0, "LAK": 14.9, "HSE06": 15.2}, {"member": "cell 8, site 129, Ga 16 (4 O)", "r²SCAN": 17.1, "LAK": 17.1, "HSE06": 17.7}, {"member": "cell 8, site 156, Ga 67 (5 O)", "r²SCAN": 17.8, "HSE06": 18.3}, {"member": "cell 8, site 83, Ga 59 (4 O)", "r²SCAN": 17.7, "LAK": 17.7, "HSE06": 18.2}]}, {"quantity": "the size of ¹⁷O's C_Q at the most changed O within 4 Å at charge +2, in MHz", "methods_and_checks": ["Plane-wave PAW DFT in VASP 6.6.1, with the potentials In_d, Ga_d_GW, Zn, O and H, at 450 eV, in a periodic amorphous cell of about 72 metal atoms, made self-consistent at the one k-point (¼, ¼, ¼). Each run begins with a rough one in PBEsol, which in a charged cell gives a BRMIX warning, as it starts from neutral atoms. Every run is a single point at a structure that r²SCAN relaxed in our DFT code, in a cell that a learned potential had quenched. A defect's structure is a minimum from a search about one site. It needn't be the lowest there, nor its charge the stable one. The cell has one defect for about 100 O, and a uniform background cancels any charge. Its O are matched to the perfect film's by the least movement, which also names any vacant site, and a distance from the defect is from the nearest of that site and its H. r²SCAN and LAK are meta-GGAs, and HSE06 is a screened hybrid. A quadrupole coupling, as NMR sees it, is C_Q = eQV_zz/h, where V_zz is the largest principal value in size of the electric field gradient at the nucleus, with the atoms at rest and no spin. η is that tensor's asymmetry, from 0 to 1, and near 1 the sign of C_Q means little. Q is 2.85783 for ²H, −25.58 for ¹⁷O, 772 for ¹¹⁵In, 107 for ⁷¹Ga and 122 for ⁶⁷Zn, in mb (Pyykkö, Mol. The cores are frozen, so their polarisation is left out. The atoms described are any H, any hydroxyl's O, the nearest metal to any H on metal and, where electrons are trapped, the nearby metal or pair of metals whose spheres gain most s electrons in r²SCAN. Beside an H, those must also match the metals that hold the electrons in our DFT code. If that leaves no O or no metal, the most changed one is added, which is that within 4 Å whose 1s level the defect moves most, up or down. In, Ga and Zn count as bonded to O within 2.65, 2.35 and 2.5 Å, and to H within 2.45, 2.2 and 2.25, and H to O within 1.3. Against PySCF's r²SCAN with all electrons in 11 small molecules, the gradients at In, Ga and Zn were on average 10 to 12% too small with the usual potentials, and 2 to 4% with semicore ones, which free the next s and p shells. With either they were about 4% too small at O, and 3% too large at H. In four cells of amorphous InGaZnO₄, semicore potentials raised In's by 10%, Ga's by 9% and Zn's by 4%. No value here is corrected for that. In five defects' cells with the usual potentials, a cutoff of 600 eV or four k-points moved an element's in r²SCAN by under 1% on average. No larger cell was tried, and no second code has repeated a film. Against seven measured couplings of Zn, Ga and O in crystalline oxides and hydroxides, r²SCAN's median miss was 20%, which misses our bar of 15%, LAK's 20% and HSE06's 18%. r²SCAN's were 20 to 26% too small at three Ga, 43% at the one Zn, and up to 17% too large at three O. With semicore potentials, which we tried afterwards, its median miss was 18%. We found none at In or H, or in a film."], "members": [{"member": "cell 1, site 107, O 76 (Ga3)", "r²SCAN": 6.24, "LAK": 5.98, "HSE06": 6.31}, {"note": "Its form lies over another that a wider search found at its site.", "r²SCAN": 4.86, "LAK": 4.51, "HSE06": 5.0}, {"member": "cell 1, site 178, O 157 (Ga3)", "r²SCAN": 4.98, "LAK": 4.54, "HSE06": 5.22}, {"member": "cell 1, site 80, O 146 (Ga3)", "note": "Its form lies over another that a wider search found at its site.", "r²SCAN": 6.89, "LAK": 6.43, "HSE06": 7.12}, {"member": "cell 1, site 80, from a later search, O 164 (Ga3)", "note": "Its form leaves a lasting rearrangement of the film.", "r²SCAN": 5.21, "LAK": 4.97, "HSE06": 5.33}, {"member": "cell 2, site 103, O 169 (Ga3)", "note": "Its form lies over another that a wider search found at its site.", "r²SCAN": 5.5, "LAK": 5.14, "HSE06": 5.71}, {"member": "cell 2, site 103, from a later search, O 169 (Ga3)", "r²SCAN": 5.69, "LAK": 5.33, "HSE06": 5.88}, {"r²SCAN": 6.36, "LAK": 5.98, "HSE06": 6.55}, {"member": "cell 2, site 148, O 150 (Ga3)", "r²SCAN": 7.66, "LAK": 7.37, "HSE06": 7.75}, {"LAK": 5.02, "HSE06": 5.52}, {"note": "Its form leaves a lasting rearrangement of the film.", "r²SCAN": 6.89, "LAK": 6.54, "HSE06": 7.05}, {"member": "cell 3, site 144, O 159 (Ga3)", "note": "Its form leaves a lasting rearrangement of the film. Its form lies over another that a wider search found at its site. Its form relaxes to another structure in HSE06.", "r²SCAN": 4.7, "LAK": 4.38, "HSE06": 4.91}, {"member": "cell 3, site 144, from a later search, O 130 (Ga3)", "note": "Its form leaves a lasting rearrangement of the film.", "r²SCAN": 4.5, "LAK": 4.19, "HSE06": 4.67}, {"member": "cell 3, site 148, O 72 (Ga3)", "note": "Its form leaves a lasting rearrangement of the film.", "r²SCAN": 5.41, "LAK": 5.14, "HSE06": 5.57}, {"member": "cell 3, site 165, O 78 (Ga3)", "r²SCAN": 6.57, "LAK": 6.19, "HSE06": 6.78}, {"note": "Its form leaves a lasting rearrangement of the film. Its form lies over another that a wider search found at its site.", "r²SCAN": 3.55, "LAK": 3.38, "HSE06": 3.69}, {"note": "Its form leaves a lasting rearrangement of the film. Its form relaxes to another structure in HSE06."}, {"member": "cell 4, site 168, O 101 (Ga3)", "note": "Its form leaves a lasting rearrangement of the film.", "r²SCAN": 4.99, "LAK": 4.67, "HSE06": 5.14}, {"note": "Its form leaves a lasting rearrangement of the film.", "r²SCAN": 3.65, "LAK": 3.54, "HSE06": 3.66}, {"member": "cell 4, site 93, O 99 (Ga3)", "r²SCAN": 6.65, "LAK": 6.31, "HSE06": 6.79}, {"r²SCAN": 5.73, "LAK": 5.52, "HSE06": 5.86}, {"note": "Its form lies over another that a wider search found at its site.", "r²SCAN": 6.85, "LAK": 6.51, "HSE06": 6.96}, {"note": "Its form lies over another that a wider search found at its site."}, {"member": "cell 5, site 136, O 88 (Ga3)", "r²SCAN": 6.74, "LAK": 6.46, "HSE06": 6.87}, {"member": "cell 5, site 165, O 80 (Ga3)", "r²SCAN": 3.7, "LAK": 3.57, "HSE06": 3.78}, {"member": "cell 6, site 102, O 173 (Ga3)", "r²SCAN": 4.85, "LAK": 4.63, "HSE06": 4.97}, {"note": "Its form lies over another that a wider search found at its site.", "r²SCAN": 5.6, "LAK": 5.2, "HSE06": 5.78}, {"note": "Its form leaves a lasting rearrangement of the film. Its form lies over another that a wider search found at its site."}, {"member": "cell 6, site 126, O 118 (Ga3)", "r²SCAN": 6.49, "HSE06": 6.66}, {"member": "cell 6, site 144, O 113 (Ga3)", "note": "Its form leaves a lasting rearrangement of the film. Its form lies over another that a wider search found at its site.", "r²SCAN": 6.46, "LAK": 6.12, "HSE06": 6.59}, {"member": "cell 6, site 144, from a later search, O 113 (Ga2)", "r²SCAN": 5.73, "HSE06": 5.98}, {"member": "cell 7, site 131, O 159 (Ga4)", "note": "Its form leaves a lasting rearrangement of the film.", "r²SCAN": 3.68, "LAK": 3.55, "HSE06": 3.78}, {"member": "cell 7, site 166, O 126 (Ga2)", "note": "Its form leaves a lasting rearrangement of the film.", "r²SCAN": 4.92, "LAK": 4.61, "HSE06": 5.08}, {"note": "Its form leaves a lasting rearrangement of the film."}, {"note": "Its form leaves a lasting rearrangement of the film.", "r²SCAN": 6.53, "LAK": 6.13, "HSE06": 6.72}, {"member": "cell 8, site 121, O 78 (Ga3)", "r²SCAN": 6.36, "LAK": 6.04, "HSE06": 6.5}, {"member": "cell 8, site 129, O 79 (Ga3)", "r²SCAN": 7.24, "LAK": 6.78, "HSE06": 7.43}, {"member": "cell 8, site 156, O 151 (Ga3)", "r²SCAN": 6.23, "LAK": 6.0, "HSE06": 6.33}, {"member": "cell 8, site 83, O 100 (Ga3)", "r²SCAN": 5.54, "LAK": 5.2, "HSE06": 5.74}]}, {"quantity": "the size of ¹⁷O's C_Q at the most changed O within 4 Å at charge 0, in MHz", "methods_and_checks": ["Plane-wave PAW DFT in VASP 6.6.1, with the potentials In_d, Ga_d_GW, Zn, O and H, at 450 eV, in a periodic amorphous cell of about 72 metal atoms, made self-consistent at the one k-point (¼, ¼, ¼). Each run begins with a rough one in PBEsol, which in a charged cell gives a BRMIX warning, as it starts from neutral atoms. Every run is a single point at a structure that r²SCAN relaxed in our DFT code, in a cell that a learned potential had quenched. A defect's structure is a minimum from a search about one site. It needn't be the lowest there, nor its charge the stable one. The cell has one defect for about 100 O, and a uniform background cancels any charge. Its O are matched to the perfect film's by the least movement, which also names any vacant site, and a distance from the defect is from the nearest of that site and its H. r²SCAN and LAK are meta-GGAs, and HSE06 is a screened hybrid. A quadrupole coupling, as NMR sees it, is C_Q = eQV_zz/h, where V_zz is the largest principal value in size of the electric field gradient at the nucleus, with the atoms at rest and no spin. η is that tensor's asymmetry, from 0 to 1, and near 1 the sign of C_Q means little. Q is 2.85783 for ²H, −25.58 for ¹⁷O, 772 for ¹¹⁵In, 107 for ⁷¹Ga and 122 for ⁶⁷Zn, in mb (Pyykkö, Mol. The cores are frozen, so their polarisation is left out. The atoms described are any H, any hydroxyl's O, the nearest metal to any H on metal and, where electrons are trapped, the nearby metal or pair of metals whose spheres gain most s electrons in r²SCAN. Beside an H, those must also match the metals that hold the electrons in our DFT code. If that leaves no O or no metal, the most changed one is added, which is that within 4 Å whose 1s level the defect moves most, up or down. In, Ga and Zn count as bonded to O within 2.65, 2.35 and 2.5 Å, and to H within 2.45, 2.2 and 2.25, and H to O within 1.3. Against PySCF's r²SCAN with all electrons in 11 small molecules, the gradients at In, Ga and Zn were on average 10 to 12% too small with the usual potentials, and 2 to 4% with semicore ones, which free the next s and p shells. With either they were about 4% too small at O, and 3% too large at H. In four cells of amorphous InGaZnO₄, semicore potentials raised In's by 10%, Ga's by 9% and Zn's by 4%. No value here is corrected for that. In five defects' cells with the usual potentials, a cutoff of 600 eV or four k-points moved an element's in r²SCAN by under 1% on average. No larger cell was tried, and no second code has repeated a film. Against seven measured couplings of Zn, Ga and O in crystalline oxides and hydroxides, r²SCAN's median miss was 20%, which misses our bar of 15%, LAK's 20% and HSE06's 18%. r²SCAN's were 20 to 26% too small at three Ga, 43% at the one Zn, and up to 17% too large at three O. With semicore potentials, which we tried afterwards, its median miss was 18%. We found none at In or H, or in a film."], "members": [{"member": "cell 1, site 107, O 83 (Ga3)", "note": "Its form leaves a lasting rearrangement of the film.", "r²SCAN": 5.47, "LAK": 5.14, "HSE06": 5.66}, {"member": "cell 1, site 108, O 160 (Ga3)", "r²SCAN": 5.57, "LAK": 5.19, "HSE06": 5.75}, {"member": "cell 1, site 178, O 94 (Ga3)", "r²SCAN": 6.05, "LAK": 5.54, "HSE06": 6.26}, {"member": "cell 1, site 80, O 101 (Ga3)", "note": "Its form leaves a lasting rearrangement of the film.", "r²SCAN": 5.84, "LAK": 5.54, "HSE06": 5.99}, {"member": "cell 2, site 103, O 177 (Ga3)", "r²SCAN": 5.77, "LAK": 5.51, "HSE06": 5.9}, {"r²SCAN": 6.38, "LAK": 6.06, "HSE06": 6.56}, {"member": "cell 2, site 148, O 143 (Ga3)", "note": "Its form leaves a lasting rearrangement of the film.", "r²SCAN": 4.69, "LAK": 4.42, "HSE06": 4.86}, {"member": "cell 2, site 154, O 111 (Ga2)", "r²SCAN": 4.64, "LAK": 4.24, "HSE06": 4.89}, {"r²SCAN": 3.77, "LAK": 3.6, "HSE06": 3.89}, {"member": "cell 3, site 144, O 153 (Ga3)", "note": "Its form leaves a lasting rearrangement of the film.", "r²SCAN": 5.03, "LAK": 4.83, "HSE06": 5.13}, {"member": "cell 3, site 148, O 94 (Ga3)", "r²SCAN": 5.6, "LAK": 5.2, "HSE06": 5.81}, {"member": "cell 3, site 165, O 147 (Ga2)", "r²SCAN": 5.23, "LAK": 4.86, "HSE06": 5.43}, {"r²SCAN": 3.36, "LAK": 3.27, "HSE06": 3.4}, {"member": "cell 4, site 168, O 162 (Ga3)", "r²SCAN": 6.12, "HSE06": 6.29}, {"r²SCAN": 6.45, "LAK": 6.05, "HSE06": 6.66}, {"note": "Its form leaves a lasting rearrangement of the film. Its form lies over another that a wider search found at its site.", "r²SCAN": 3.9, "LAK": 3.76, "HSE06": 3.98}, {"member": "cell 4, site 93, O 131 (Ga3)", "r²SCAN": 7.29, "LAK": 6.92, "HSE06": 7.45}, {"r²SCAN": 4.64, "LAK": 4.38, "HSE06": 4.79}, {"r²SCAN": 4.51, "LAK": 4.32, "HSE06": 4.62}, {"member": "cell 5, site 136, O 172 (Ga3)", "note": "Its form leaves a lasting rearrangement of the film.", "r²SCAN": 5.62, "LAK": 5.25, "HSE06": 5.83}, {"member": "cell 5, site 165, O 93 (Ga3)", "r²SCAN": 4.62, "LAK": 4.34, "HSE06": 4.75}, {"member": "cell 6, site 102, O 165 (Ga3)", "r²SCAN": 6.21, "LAK": 5.91, "HSE06": 6.38}, {"r²SCAN": 6.08, "LAK": 5.7, "HSE06": 6.29}, {"member": "cell 6, site 126, O 118 (Ga3)", "LAK": 3.86, "HSE06": 4.31}, {"member": "cell 6, site 144, O 143 (Ga3)", "r²SCAN": 5.4, "LAK": 4.93, "HSE06": 5.64}, {"member": "cell 7, site 131, O 159 (Ga3)", "r²SCAN": 2.5, "LAK": 2.34, "HSE06": 2.67}, {"member": "cell 7, site 166, O 136 (Ga3)", "r²SCAN": 5.08, "LAK": 4.89, "HSE06": 5.2}, {"r²SCAN": 5.48, "LAK": 5.11, "HSE06": 5.67}, {"r²SCAN": 6.78, "LAK": 6.43, "HSE06": 6.93}, {"member": "cell 8, site 121, O 153 (Ga3)", "r²SCAN": 5.75, "LAK": 5.47, "HSE06": 5.91}, {"member": "cell 8, site 129, O 79 (Ga3)", "r²SCAN": 6.51, "LAK": 6.09, "HSE06": 6.7}, {"member": "cell 8, site 156, O 170 (Ga3)", "r²SCAN": 6.43, "LAK": 6.1, "HSE06": 6.59}, {"member": "cell 8, site 83, O 159 (Ga3)", "r²SCAN": 6.32, "LAK": 5.92, "HSE06": 6.5}]}, {"quantity": "the size of ⁷¹Ga's C_Q at a metal that gains s electrons but holds little of the trapped ones at charge 0, in MHz", "methods_and_checks": ["Plane-wave PAW DFT in VASP 6.6.1, with the potentials In_d, Ga_d_GW, Zn, O and H, at 450 eV, in a periodic amorphous cell of about 72 metal atoms, made self-consistent at the one k-point (¼, ¼, ¼). Each run begins with a rough one in PBEsol, which in a charged cell gives a BRMIX warning, as it starts from neutral atoms. Every run is a single point at a structure that r²SCAN relaxed in our DFT code, in a cell that a learned potential had quenched. A defect's structure is a minimum from a search about one site. It needn't be the lowest there, nor its charge the stable one. The cell has one defect for about 100 O, and a uniform background cancels any charge. Its O are matched to the perfect film's by the least movement, which also names any vacant site, and a distance from the defect is from the nearest of that site and its H. r²SCAN and LAK are meta-GGAs, and HSE06 is a screened hybrid. A quadrupole coupling, as NMR sees it, is C_Q = eQV_zz/h, where V_zz is the largest principal value in size of the electric field gradient at the nucleus, with the atoms at rest and no spin. η is that tensor's asymmetry, from 0 to 1, and near 1 the sign of C_Q means little. Q is 2.85783 for ²H, −25.58 for ¹⁷O, 772 for ¹¹⁵In, 107 for ⁷¹Ga and 122 for ⁶⁷Zn, in mb (Pyykkö, Mol. The cores are frozen, so their polarisation is left out. The atoms described are any H, any hydroxyl's O, the nearest metal to any H on metal and, where electrons are trapped, the nearby metal or pair of metals whose spheres gain most s electrons in r²SCAN. Beside an H, those must also match the metals that hold the electrons in our DFT code. If that leaves no O or no metal, the most changed one is added, which is that within 4 Å whose 1s level the defect moves most, up or down. In, Ga and Zn count as bonded to O within 2.65, 2.35 and 2.5 Å, and to H within 2.45, 2.2 and 2.25, and H to O within 1.3. Against PySCF's r²SCAN with all electrons in 11 small molecules, the gradients at In, Ga and Zn were on average 10 to 12% too small with the usual potentials, and 2 to 4% with semicore ones, which free the next s and p shells. With either they were about 4% too small at O, and 3% too large at H. In four cells of amorphous InGaZnO₄, semicore potentials raised In's by 10%, Ga's by 9% and Zn's by 4%. No value here is corrected for that. In five defects' cells with the usual potentials, a cutoff of 600 eV or four k-points moved an element's in r²SCAN by under 1% on average. No larger cell was tried, and no second code has repeated a film. Against seven measured couplings of Zn, Ga and O in crystalline oxides and hydroxides, r²SCAN's median miss was 20%, which misses our bar of 15%, LAK's 20% and HSE06's 18%. r²SCAN's were 20 to 26% too small at three Ga, 43% at the one Zn, and up to 17% too large at three O. With semicore potentials, which we tried afterwards, its median miss was 18%. We found none at In or H, or in a film."], "members": [{"r²SCAN": 21.5, "LAK": 21.4, "HSE06": 22.2}, {"r²SCAN": 14.4, "LAK": 14.4, "HSE06": 14.8}], "agreement": {"margin": 0.2, "all methods": {"on_each_member's_sign": {"agree": 2, "disagree": 0}, "on_each_pair's_order": {"agree": 1, "disagree": 0}}, "LAK against r²SCAN": {"on_each_member's_sign": {"agree": 2, "disagree": 0}, "on_each_pair's_order": {"agree": 1, "disagree": 0}, "mean_difference": -0.05, "mean_absolute_difference_as_percent_of_the_mean_size": 0.3, "mean_absolute_difference_in_changes_between_members_as_percent_of_their_mean_size": 1.4}, "HSE06 against r²SCAN": {"on_each_member's_sign": {"agree": 2, "disagree": 0}, "on_each_pair's_order": {"agree": 1, "disagree": 0}, "mean_difference": 0.55, "mean_absolute_difference_as_percent_of_the_mean_size": 3.1, "mean_absolute_difference_in_changes_between_members_as_percent_of_their_mean_size": 4.2}}}]}